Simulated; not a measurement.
{"formula": "Ge4Se3S", "space_group": "Pmn2_1", "property": "second-order optical susceptibility", "method": {"name": "r²SCAN perturbation theory to third order, for the electrons at low frequency with the ions held", "program": "The DFT code, with our own scripts for the figures over directions", "known_error": "In our tests on CdTe, ZnGeP₂, GaAs and ZnO, whose gaps in r²SCAN are under 1.5 eV, the largest entries were 1.2, 1.2, 1.35 and 3.2 times those measured with infrared light (ZnO's by Zu et al., arXiv:2304.14532), and a smaller entry was far rougher."}, "notes": ["The response has local fields but no excitons, and keeps r²SCAN's own gap, which is about 1.0 eV on its k-mesh, though a mesh can miss the band edges.", "d is half of χ⁽²⁾, in Voigt's notation with x, y and z along a, b and c. Symmetry, and Kleinman's at low frequency, gives the entries that aren't listed, and all change sign in the inverted crystal.", "A powder's d is Kurtz and Perry's root mean square over orientations, which ignores phase matching. The largest d is a size, without its sign."], "caution": "Some of these results are doubtful; see the notes after them.", "values": {"powder_d_pm_per_V": 320, "largest_d_with_pump_and_harmonic_polarised_alike_pm_per_V": 709, "light_polarised_for_that_d": "along c", "d_pm_per_V": {"d33": -709, "d31": 306, "d32": 34.6}, "refractive_indices_for_light_polarised": {"along a": 5.212, "along b": 4.181, "along c": 4.274}, "miller_ratio_pm_per_V": 0.04}, "structure": {"cell": {"a": 11.241, "b": 5.733, "c": 5.728}, "sites": [["Ge", "2a", 0, 0.2075, 0], ["Ge", "2a", 0, 0.7789, 0.5245], ["Ge", "4b", 0.2488, 0.7232, 0.0049], ["Se", "2a", 0, 0.2253, 0.4562], ["Se", "4b", 0.2499, 0.2704, 0.9542], ["S", "2a", 0, 0.7882, 0.9498]], "relaxed_in": "r²SCAN", "starting_structure": "a calculated one from the Alexandria database"}, "ground_state": {"method": "r²SCAN", "program": "dft", "energy_above_hull_meV_per_atom": 94, "magnetic_order": "none"}, "notes_on_the_results": {"notes": ["Miller's ratio is the powder's d over the cube of the mean linear susceptibility. The run bounds its own numerical error at 0.49 pm/V in an entry of d.", "A vibration at Γ is imaginary, at 80i cm⁻¹, so in r²SCAN the crystal would distort, unless zero-point motion or heat holds it. The values are for the structure as it stands.", "The remaining notes are on the crystal's structure and ground state.", "At its size, the gap in r²SCAN is typically 20 to 40% too narrow, by our tests, and can be under half the real one."]}, "run_times": {"this_property": ["r²SCAN DFPT Raman tensors and χ⁽²⁾ with their ground state (16 atoms, 32 k-points, 726-point k-mesh for the density and further k-points of its own for the field's response): 44 min on 16 vCPUs (AMD EPYC)."]}}